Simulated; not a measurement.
{"formula": "MgInPuCl6", "space_group": "P-31c", "property": "magnetic ground state among collinear orders", "method": {"name": "r²SCAN+rVV10", "program": "dft", "known_error": "On compounds of Ce, Yb and the actinides in our tests, it told rightly whether a magnet has a net moment or is an antiferromagnet in 29 of 41, and gave moments to 30 of 43 that have no magnetic order."}, "notes": ["The moments are spins alone, and a site's is that within a sphere whose radius is about 0.4 of its atom's shortest bond.", "The values with spin–orbit coupling rest on a further run, with no atom moved and the spins started along c. All the others leave it out. A small change in an actinide's spin doesn't show that the coupling matters little.", "A partly filled 5f shell has several states in r²SCAN, and a calculation can end in one that is up to 0.1 eV per atom above the lowest, with another gap and another ranking of the magnetic orders.", "The moments on plutonium are the spins alone, without the orbital moment, which opposes the spin and is usually as large or larger. The real moments on plutonium, and their order, may be quite different, or they may vanish. With five 5f electrons plutonium's real moment is about 1 μB at most, and with six it is zero, so a larger spin here doesn't mean a larger real moment.", "r²SCAN puts the filled 5f levels of plutonium too high and the empty ones too low, so the real gap may be much wider than r²SCAN's, as it was by 1.5 to 2 eV in our tests of three dioxides.", "With spin–orbit coupling a gap in r²SCAN+rVV10 is usually too narrow, so it needn't be nearer the real one than the gap without."], "caution": "Some of these results are doubtful; see the notes after them.", "structure": {"cell": {"a": 6.87, "c": 13.063}, "sites": [["Mg", "2c", "1/3", "2/3", 0.25], ["In", "2b", 0, 0, 0], ["Pu", "2d", "2/3", "1/3", 0.25], ["Cl", "12i", 0.0238, 0.3839, 0.138]], "relaxed_in": "r²SCAN+rVV10", "starting_structure": "a calculated one from the Alexandria database"}, "values": {"magnetic_order": "ferromagnetic", "kind_of_order_is_decided_in_this_method": false, "net_moment_μB_per_formula_unit": 5.0, "magnetisation_T": 0.22, "site_moments_μB": {"Pu": 4.71}, "with_spin_orbit": {"sizes_of_spin_moments_μB": {"Pu": 4.55}, "net_spin_moment_μB_per_formula_unit": 4.86}, "without_it_on_the_same_k_points": {"sizes_of_spin_moments_μB": {"Pu": 4.71}, "net_spin_moment_μB_per_formula_unit": 5.0}, "list_of_orders_from_another_structure_or_filling": [{"order": "spins opposed in none of the Pu–Pu pairs at 6.87 Å and half at 7.63 Å", "energy_meV_per_magnetic_atom": 0.0}, {"order": "parallel spins", "energy_meV_per_magnetic_atom": 0}, {"order": "spins opposed in none of the Pu–Pu pairs at 6.87 Å and all at 7.63 Å", "energy_meV_per_magnetic_atom": 0.0}, {"order": "spins opposed in 2/3 of the Pu–Pu pairs at 6.87 Å and none at 7.63 Å", "energy_meV_per_magnetic_atom": 0.3}]}, "ground_state": {"method": "r²SCAN+rVV10", "program": "dft", "energy_above_hull_meV_per_atom": 64}, "notes_on_the_results": {"notes": ["By their coarse meshes of k-points, the list's energies can be several meV off.", "The runs in the list of orders had another structure, spin state or filling of the orbitals than the ground state, so their energies don't measure the coupling of its spins.", "The lowest orders that were compared lie within 1 meV per magnetic atom of each other, so in this method the crystal would order only below about 10 K, if at all, unless other pairs of spins couple more strongly.", "The magnetic order is undecided, since the lowest states are too close to rank with confidence. One of them has opposed spins and no net moment, and the values are for another.", "This is the lowest state found from 15 collinear starts. The list's distances and energies, per Pu, are from rougher runs with fewer k-points, on one structure close to the final one. With the two compared states relaxed and with the full k-points, the best other state (spins opposed in none of the pairs at 6.87 Å and all at 7.63 Å) lies 0.1 meV per Pu higher. The list leaves out further states, from +0.3 up.", "Parallel spins gain 273 meV per Pu on leaving the crystal's symmetry, under which the electrons share a degenerate level's orbitals equally. That comes from filling some of those orbitals rather than others, together with the distortion, and mostly from the filling if the atoms hardly move.", "Spin–orbit coupling, which the search of orders leaves out, splits an f shell's levels by itself, so the real crystal may gain nothing by distorting.", "A distortion to a lower symmetry strains the crystal by up to 0.3% and shifts atoms by up to 0.02 Å, which is averaged out in the structure that is given."]}}